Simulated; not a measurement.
{"material": "amorphous HfSrO₃ on InGaP₂", "family": "amorphous insulators on silicon, germanium and other cubic channels", "design": {"channel": "InGaP2", "host": "Hf", "guest": "Sr", "share": 0.5, "nitrogen": 0}, "what": "one periodic stack of amorphous HfSrO₃ and InGaP₂(001), with two interfaces", "formula": "Ga24Hf25In24Sr25O87P40", "method": "A stack is periodic, with two abrupt interfaces on InGaP₂(001), and has no native oxide, interlayer, hydrogen or fixed charge. Both of the channel's faces end in Ga and In. The insulator has just enough extra anions to take the electrons of the faces' cut bonds. The channel is an unstrained, ordered cell of eight atoms, and not a random alloy. The insulator was melted and quenched between the faces by the learned potential PET-MAD, with every mass set to 25 u, under restraints that keep the channel whole, its back bonds free of anions, the anions apart and the film unpolarised. Then r²SCAN relaxed it for up to about eight steps at one k-point, with the channel's inner planes held, and lined up the two sides by the potentials at their atoms. The insulator's edges are medians over 6 cells of the glass alone, which PET-MAD quenched and r²SCAN relaxed. They are from PBE0 with 1/ε∞ of exact exchange, in one snapshot of PET-MAD's zero-point and 300 K vibrations. The channel's edges are HSE06's at r²SCAN's lattice, with the valence edge raised as spin–orbit coupling raises r²SCAN's. The code is our DFT code, but for the channel's lattice and spin–orbit shift and the glass's ε∞, which are VASP's.", "check_against_measurements": {"summary": "This method failed its check, against internal photoemission from one group on 12 channels and photoemission from seven groups on silicon. Between channels, a change in the insulator's conduction edge over the channel's valence edge was 0.68 eV off (root mean square), where 0.5 was allowed and predicting no change gives 0.70. A change of insulator was 0.69 eV off for electrons, against 0.64, and 0.87 for holes, against 0.92. Without silica, both were about twice as far off as predicting no change. Against internal photoemission, the conduction edges of insulators other than silica lay 0.5 eV too low on silicon, on average, and 0.5 eV too high on germanium. Barriers for holes were 0.7 eV too high on average, and Al₂O₃'s and HfO₂'s on silicon 0.9 to 2.3 eV too high. Nine of the alloy channels weren't compared, SiGe among them. The channel's gap, which the barrier for electrons subtracts, is unchecked, as are the density, the permittivity and the bonds.", "properties": {}}, "caveats": ["The potential feels no long-range field, and it sets where the ions near the interface end up, and so the interface's dipole. Melting eight pairs again in r²SCAN moved their mean barriers by up to 0.7 eV, and the standard errors leave that out.", "A stack has a gap if r²SCAN gives it over 0.3 eV at its one k-point. The others are averaged in, and the mean is unsound if they are the majority.", "By our own rule, a cell is partly crystallised if its cations' strongest Bragg peak is over half a perfect crystal's. Glassy ones have 0.15 to 0.4 of it, and some lie between.", "The hybrid's gaps of these glasses can miss those of real films by about 2 eV either way. Silica's is 9.9 eV against a measured 8.9 (Afanas'ev and Stesmans, 2000)."], "this_stack": {"electron_barrier_ev": 1.59, "hole_barrier_ev": 2.308, "r2scan_gap_at_one_k_point_ev": 1.863}, "mean_of_all_stacks": {"electron_barrier_ev": 1.654, "hole_barrier_ev": 2.245, "percent_with_a_gap": 100.0}, "partly_crystallised": false, "strongest_bragg_peak_of_the_cations": 0.279, "mean_atom_of_the_channel_faces": {"bonds_to_insulator_anions": 2.125, "bonds_to_insulator_cations": 0.062, "bonds_along_the_face": 0.0, "share_with_under_four_bonds": 0.0}, "largest_force_left_ev_angstrom": 0.039, "quench_ps": 13.8, "structure_from_learned_potential": {"lattice_angstrom": [[11.355, 0.0, 0.0], [0.0, 11.355, 0.0], [0.0, 0.0, 32.977]], "sites_fractional": [["Ga", 0.0429, 0.0088, 0.4342], ["In", 0.2323, 0.2759, 0.4393], ["Ga", 0.9979, 0.5147, 0.4321], ["In", 0.224, 0.729, 0.4313], ["Ga", 0.51, 0.0197, 0.4257], ["In", 0.73, 0.2648, 0.437], ["Ga", 0.484, 0.4763, 0.4257], ["In", 0.7626, 0.7673, 0.4318], ["P", 0.1032, 0.38, 0.3886], ["P", 0.3746, 0.1385, 0.3912], ["P", 0.1214, 0.8745, 0.3857], ["P", 0.3852, 0.6284, 0.3901], ["P", 0.6155, 0.3735, 0.3842], ["P", 0.8911, 0.1314, 0.3966], ["P", 0.6103, 0.8711, 0.3869], ["P", 0.8891, 0.6393, 0.3882], ["Ga", 0.9966, 0.249, 0.3465], ["In", 0.257, 0.0052, 0.3449], ["Ga", 0.0026, 0.7554, 0.3429], ["In", 0.2483, 0.4992, 0.3458], ["Ga", 0.4968, 0.2452, 0.3443], ["In", 0.7544, 0.0041, 0.3479], ["Ga", 0.498, 0.7501, 0.344], ["In", 0.7551, 0.506, 0.345], ["P", 0.1144, 0.125, 0.3013], ["P", 0.3856, 0.375, 0.3013], ["P", 0.1144, 0.625, 0.3013], ["P", 0.3856, 0.875, 0.3013], ["P", 0.6144, 0.125, 0.3013], ["P", 0.8856, 0.375, 0.3013], ["P", 0.6144, 0.625, 0.3013], ["P", 0.8856, 0.875, 0.3013], ["Ga", 0.0, 0.0, 0.2582], ["In", 0.25, 0.25, 0.2582], ["Ga", 0.0, 0.5, 0.2582], ["In", 0.25, 0.75, 0.2582], ["Ga", 0.5, 0.0, 0.2582], ["In", 0.75, 0.25, 0.2582], ["Ga", 0.5, 0.5, 0.2582], ["In", 0.75, 0.75, 0.2582], ["P", 0.1144, 0.375, 0.2152], ["P", 0.3856, 0.125, 0.2152], ["P", 0.1144, 0.875, 0.2152], ["P", 0.3856, 0.625, 0.2152], ["P", 0.6144, 0.375, 0.2152], ["P", 0.8856, 0.125, 0.2152], ["P", 0.6144, 0.875, 0.2152], ["P", 0.8856, 0.625, 0.2152], ["Ga", 0.0, 0.25, 0.1722], ["In", 0.25, 0.0, 0.1722], ["Ga", 0.0, 0.75, 0.1722], ["In", 0.25, 0.5, 0.1722], ["Ga", 0.5, 0.25, 0.1722], ["In", 0.75, 0.0, 0.1722], ["Ga", 0.5, 0.75, 0.1722], ["In", 0.75, 0.5, 0.1722], ["P", 0.1144, 0.125, 0.1291], ["P", 0.3856, 0.375, 0.1291], ["P", 0.1144, 0.625, 0.1291], ["P", 0.3856, 0.875, 0.1291], ["P", 0.6144, 0.125, 0.1291], ["P", 0.8856, 0.375, 0.1291], ["P", 0.6144, 0.625, 0.1291], ["P", 0.8856, 0.875, 0.1291], ["Ga", 0.0084, 0.0006, 0.0853], ["In", 0.2523, 0.2478, 0.0835], ["Ga", 0.9926, 0.5054, 0.0862], ["In", 0.2534, 0.7469, 0.0851], ["Ga", 0.5052, 0.9955, 0.0887], ["In", 0.7536, 0.2497, 0.0853], ["Ga", 0.4999, 0.4941, 0.0844], ["In", 0.756, 0.7409, 0.0862], ["P", 0.1068, 0.3831, 0.0443], ["P", 0.3993, 0.1123, 0.0432], ["P", 0.1237, 0.876, 0.0396], ["P", 0.3842, 0.6177, 0.0393], ["P", 0.6172, 0.3699, 0.0399], ["P", 0.9, 0.1323, 0.0422], ["P", 0.6166, 0.8691, 0.0467], ["P", 0.8743, 0.6139, 0.0392], ["Ga", 0.9731, 0.295, 0.9986], ["In", 0.2967, 0.9634, 0.999], ["Ga", 0.997, 0.7447, 0.0026], ["In", 0.2151, 0.5218, 0.9989], ["Ga", 0.5521, 0.1965, 0.0033], ["In", 0.7738, 0.9808, 0.0108], ["Ga", 0.5102, 0.7453, 0.0015], ["In", 0.7168, 0.5043, 0.9874], ["O", 0.2738, 0.073, 0.9491], ["O", 0.7669, 0.0882, 0.6032], ["O", 0.4157, 0.0097, 0.5751], ["O", 0.2415, 0.1362, 0.6173], ["Hf", 0.5018, 0.8273, 0.8266], ["O", 0.6067, 0.5149, 0.5507], ["Sr", 0.4841, 0.7347, 0.5023], ["O", 0.8632, 0.3823, 0.9696], ["O", 0.3268, 0.069, 0.7873], ["O", 0.2367, 0.5122, 0.8106], ["Hf", 0.4471, 0.3864, 0.9271], ["O", 0.017, 0.2096, 0.56], ["O", 0.6426, 0.9855, 0.7075], ["O", 0.5588, 0.5414, 0.6328], ["Hf", 0.0265, 0.2452, 0.8489], ["Sr", 0.2341, 0.4587, 0.6593], ["Sr", 0.5129, 0.3561, 0.6774], ["O", 0.7931, 0.9132, 0.8124], ["Hf", 0.3052, 0.2161, 0.7527], ["O", 0.1629, 0.924, 0.5572], ["O", 0.4084, 0.8391, 0.9687], ["O", 0.4077, 0.4935, 0.8797], ["Hf", 0.4742, 0.0441, 0.6934], ["O", 0.1406, 0.6711, 0.873], ["O", 0.8499, 0.5098, 0.7596], ["Hf", 0.4115, 0.1758, 0.5955], ["O", 0.0601, 0.5335, 0.6878], ["Hf", 0.289, 0.3711, 0.8441], ["O", 0.7474, 0.7486, 0.7327], ["O", 0.5, 0.9502, 0.4771], ["O", 0.0971, 0.6432, 0.9713], ["O", 0.832, 0.5734, 0.6475], ["Hf", 0.8157, 0.0543, 0.8501], ["O", 0.1492, 0.3569, 0.4935], ["O", 0.4628, 0.7359, 0.575], ["O", 0.3646, 0.2622, 0.8903], ["O", 0.5827, 0.5225, 0.4678], ["Sr", 0.4276, 0.5146, 0.7756], ["O", 0.6573, 0.0973, 0.8731], ["O", 0.502, 0.2343, 0.952], ["O", 0.1397, 0.1202, 0.4597], ["Hf", 0.233, 0.0228, 0.834], ["Sr", 0.6432, 0.5726, 0.8697], ["O", 0.9815, 0.3099, 0.7907], ["O", 0.5489, 0.78, 0.8821], ["Sr", 0.0095, 0.0189, 0.9332], ["O", 0.5657, 0.203, 0.5618], ["O", 0.2625, 0.7985, 0.4885], ["O", 0.4794, 0.1911, 0.7337], ["O", 0.3571, 0.5352, 0.5323], ["Hf", 0.8134, 0.3678, 0.8015], ["Sr", 0.5481, 0.1554, 0.8053], ["Hf", 0.9526, 0.1515, 0.7581], ["O", 0.0676, 0.2226, 0.9605], ["O", 0.3048, 0.3812, 0.7252], ["O", 0.388, 0.3563, 0.615], ["O", 0.615, 0.1297, 0.4518], ["Sr", 0.9706, 0.2478, 0.4915], ["Sr", 0.4843, 0.0419, 0.9167], ["O", 0.8738, 0.9313, 0.8889], ["O", 0.9408, 0.8136, 0.5572], ["O", 0.7208, 0.3252, 0.5041], ["O", 0.3075, 0.2264, 0.5464], ["Sr", 0.9523, 0.6866, 0.7151], ["Sr", 0.7411, 0.8004, 0.9255], ["Hf", 0.1901, 0.5126, 0.5163], ["Hf", 0.7839, 0.7529, 0.547], ["Hf", 0.7169, 0.534, 0.6035], ["O", 0.6123, 0.6962, 0.8037], ["O", 0.7402, 0.6883, 0.4897], ["O", 0.6178, 0.4416, 0.9317], ["Hf", 0.0993, 0.8147, 0.5184], ["O", 0.0186, 0.0341, 0.6555], ["O", 0.7855, 0.9276, 0.4579], ["O", 0.6673, 0.8823, 0.5356], ["O", 0.1372, 0.3533, 0.8843], ["O", 0.2918, 0.3962, 0.957], ["Hf", 0.4272, 0.5737, 0.5893], ["O", 0.7626, 0.358, 0.6061], ["O", 0.3675, 0.7226, 0.8131], ["O", 0.6649, 0.0966, 0.9777], ["O", 0.6575, 0.4586, 0.8041], ["O", 0.8589, 0.2443, 0.7184], ["O", 0.8732, 0.9981, 0.7392], ["Hf", 0.1911, 0.6941, 0.8175], ["Hf", 0.1444, 0.1412, 0.6694], ["Hf", 0.6928, 0.5943, 0.7625], ["O", 0.4038, 0.318, 0.8019], ["O", 0.8814, 0.4546, 0.466], ["O", 0.8953, 0.862, 0.9784], ["Hf", 0.7313, 0.506, 0.5018], ["O", 0.5683, 0.9438, 0.7867], ["Sr", 0.4801, 0.3571, 0.5156], ["O", 0.0213, 0.9059, 0.4759], ["O", 0.8334, 0.6531, 0.8883], ["O", 0.0603, 0.6712, 0.779], ["O", 0.3781, 0.9496, 0.8586], ["Sr", 0.9382, 0.7835, 0.8408], ["O", 0.5166, 0.1438, 0.6474], ["O", 0.5753, 0.55, 0.7228], ["O", 0.8305, 0.5716, 0.5535], ["O", 0.1919, 0.245, 0.8142], ["O", 0.7998, 0.1119, 0.5213], ["O", 0.9873, 0.0901, 0.8171], ["O", 0.7719, 0.1948, 0.8014], ["Sr", 0.0147, 0.604, 0.6002], ["Sr", 0.9962, 0.5298, 0.907], ["Sr", 0.7383, 0.2542, 0.9237], ["O", 0.149, 0.1175, 0.8816], ["Sr", 0.344, 0.7156, 0.9054], ["O", 0.1237, 0.5906, 0.4591], ["Hf", 0.1616, 0.2738, 0.5803], ["O", 0.4577, 0.8902, 0.6632], ["O", 0.7101, 0.7318, 0.6011], ["O", 0.2986, 0.096, 0.6996], ["Hf", 0.7246, 0.9116, 0.7568], ["Sr", 0.3081, 0.8508, 0.6091], ["O", 0.6248, 0.6656, 0.9728], ["O", 0.1433, 0.4468, 0.5735], ["Sr", 0.0969, 0.456, 0.7568], ["O", 0.3772, 0.3833, 0.4528], ["Hf", 0.2132, 0.2269, 0.9274], ["Hf", 0.7345, 0.2209, 0.5661], ["Sr", 0.8065, 0.0846, 0.6744], ["Sr", 0.9122, 0.3881, 0.6689], ["Sr", 0.5947, 0.9373, 0.6002], ["Hf", 0.683, 0.008, 0.493], ["O", 0.112, 0.1867, 0.7313], ["O", 0.097, 0.2946, 0.6426], ["O", 0.2967, 0.6287, 0.6228], ["O", 0.1529, 0.8741, 0.8242], ["O", 0.1052, 0.6502, 0.5391], ["Sr", 0.3066, 0.0253, 0.5106], ["O", 0.8812, 0.3859, 0.8558], ["Sr", 0.9697, 0.0159, 0.5817], ["Sr", 0.5972, 0.7202, 0.6723], ["O", 0.908, 0.1691, 0.8883]]}, "structure_after_r2scan": {"lattice_angstrom": [[11.355, 0.0, 0.0], [0.0, 11.355, 0.0], [0.0, 0.0, 32.977]], "sites_fractional": [["Ga", 0.0406, 0.0083, 0.4331], ["In", 0.2327, 0.2754, 0.4376], ["Ga", 0.9972, 0.5111, 0.4317], ["In", 0.2209, 0.7279, 0.4308], ["Ga", 0.5126, 0.0213, 0.4252], ["In", 0.7313, 0.2687, 0.4382], ["Ga", 0.4851, 0.4768, 0.4245], ["In", 0.7643, 0.7687, 0.4311], ["P", 0.1025, 0.3792, 0.3872], ["P", 0.3759, 0.1388, 0.3906], ["P", 0.1204, 0.874, 0.3849], ["P", 0.3846, 0.6299, 0.3896], ["P", 0.6171, 0.3726, 0.3836], ["P", 0.8895, 0.1337, 0.3965], ["P", 0.6097, 0.8702, 0.3864], ["P", 0.89, 0.6392, 0.3879], ["Ga", 0.9958, 0.2479, 0.3462], ["In", 0.2571, 0.005, 0.3449], ["Ga", 0.0026, 0.7548, 0.3427], ["In", 0.2485, 0.4995, 0.346], ["Ga", 0.4976, 0.2457, 0.3442], ["In", 0.755, 0.0046, 0.3485], ["Ga", 0.4977, 0.75, 0.3436], ["In", 0.7553, 0.5061, 0.3451], ["P", 0.1144, 0.125, 0.3013], ["P", 0.3856, 0.375, 0.3013], ["P", 0.1144, 0.625, 0.3013], ["P", 0.3856, 0.875, 0.3013], ["P", 0.6144, 0.125, 0.3013], ["P", 0.8856, 0.375, 0.3013], ["P", 0.6144, 0.625, 0.3013], ["P", 0.8856, 0.875, 0.3013], ["Ga", 0.0, 0.0, 0.2582], ["In", 0.25, 0.25, 0.2582], ["Ga", 0.0, 0.5, 0.2582], ["In", 0.25, 0.75, 0.2582], ["Ga", 0.5, 0.0, 0.2582], ["In", 0.75, 0.25, 0.2582], ["Ga", 0.5, 0.5, 0.2582], ["In", 0.75, 0.75, 0.2582], ["P", 0.1144, 0.375, 0.2152], ["P", 0.3856, 0.125, 0.2152], ["P", 0.1144, 0.875, 0.2152], ["P", 0.3856, 0.625, 0.2152], ["P", 0.6144, 0.375, 0.2152], ["P", 0.8856, 0.125, 0.2152], ["P", 0.6144, 0.875, 0.2152], ["P", 0.8856, 0.625, 0.2152], ["Ga", 0.0, 0.25, 0.1722], ["In", 0.25, 0.0, 0.1722], ["Ga", 0.0, 0.75, 0.1722], ["In", 0.25, 0.5, 0.1722], ["Ga", 0.5, 0.25, 0.1722], ["In", 0.75, 0.0, 0.1722], ["Ga", 0.5, 0.75, 0.1722], ["In", 0.75, 0.5, 0.1722], ["P", 0.1144, 0.125, 0.1291], ["P", 0.3856, 0.375, 0.1291], ["P", 0.1144, 0.625, 0.1291], ["P", 0.3856, 0.875, 0.1291], ["P", 0.6144, 0.125, 0.1291], ["P", 0.8856, 0.375, 0.1291], ["P", 0.6144, 0.625, 0.1291], ["P", 0.8856, 0.875, 0.1291], ["Ga", 0.0075, 0.0007, 0.0854], ["In", 0.2517, 0.2484, 0.0835], ["Ga", 0.9928, 0.5047, 0.0858], ["In", 0.2527, 0.7468, 0.0852], ["Ga", 0.5042, 0.9963, 0.0886], ["In", 0.7525, 0.2502, 0.0854], ["Ga", 0.4998, 0.4934, 0.0843], ["In", 0.7558, 0.7409, 0.0861], ["P", 0.1058, 0.3816, 0.0434], ["P", 0.3979, 0.1133, 0.0431], ["P", 0.1209, 0.8746, 0.0399], ["P", 0.3825, 0.6164, 0.0392], ["P", 0.6151, 0.3678, 0.0395], ["P", 0.8986, 0.1323, 0.0424], ["P", 0.6143, 0.8684, 0.0466], ["P", 0.8718, 0.6114, 0.0387], ["Ga", 0.9695, 0.2942, 0.998], ["In", 0.2943, 0.9626, 0.0], ["Ga", 0.9941, 0.7432, 0.0024], ["In", 0.2128, 0.5221, 0.998], ["Ga", 0.5511, 0.1947, 0.0024], ["In", 0.7718, 0.9798, 0.0108], ["Ga", 0.5081, 0.7446, 0.0013], ["In", 0.7126, 0.5019, 0.9866], ["O", 0.2682, 0.0661, 0.9491], ["O", 0.7641, 0.0881, 0.6022], ["O", 0.4145, 0.0065, 0.5738], ["O", 0.2381, 0.1235, 0.6172], ["Hf", 0.4941, 0.8192, 0.8259], ["O", 0.6026, 0.5194, 0.5494], ["Sr", 0.4845, 0.7372, 0.4999], ["O", 0.8612, 0.3821, 0.9684], ["O", 0.3233, 0.055, 0.7871], ["O", 0.2294, 0.5006, 0.8105], ["Hf", 0.4417, 0.3807, 0.9253], ["O", 0.0253, 0.2059, 0.5598], ["O", 0.6382, 0.9719, 0.7067], ["O", 0.5508, 0.5402, 0.6311], ["Hf", 0.0204, 0.2366, 0.8493], ["Sr", 0.233, 0.4612, 0.6596], ["Sr", 0.5003, 0.3474, 0.6807], ["O", 0.7885, 0.9047, 0.8126], ["Hf", 0.2995, 0.204, 0.753], ["O", 0.1606, 0.9239, 0.5555], ["O", 0.4065, 0.8402, 0.9688], ["O", 0.4113, 0.4736, 0.8739], ["Hf", 0.4706, 0.0345, 0.6934], ["O", 0.1324, 0.6632, 0.8729], ["O", 0.8436, 0.5005, 0.7593], ["Hf", 0.4103, 0.1705, 0.596], ["O", 0.0542, 0.5274, 0.6866], ["Hf", 0.2842, 0.3582, 0.8436], ["O", 0.7421, 0.7396, 0.7341], ["O", 0.5015, 0.9508, 0.4763], ["O", 0.0948, 0.6439, 0.9706], ["O", 0.8237, 0.5704, 0.6478], ["Hf", 0.8113, 0.0462, 0.8501], ["O", 0.1482, 0.3595, 0.4894], ["O", 0.4588, 0.7425, 0.5729], ["O", 0.3593, 0.2505, 0.8902], ["O", 0.5827, 0.5262, 0.4665], ["Sr", 0.4265, 0.509, 0.78], ["O", 0.6521, 0.091, 0.8722], ["O", 0.4989, 0.231, 0.9513], ["O", 0.1399, 0.1182, 0.4581], ["Hf", 0.224, 0.0154, 0.8334], ["Sr", 0.6343, 0.5681, 0.8704], ["O", 0.9776, 0.3026, 0.7908], ["O", 0.5411, 0.7752, 0.8816], ["Sr", 0.0021, 0.0152, 0.9341], ["O", 0.5622, 0.2064, 0.5625], ["O", 0.2607, 0.7983, 0.4876], ["O", 0.4762, 0.1803, 0.7335], ["O", 0.3548, 0.5349, 0.5312], ["Hf", 0.8096, 0.3615, 0.8019], ["Sr", 0.5457, 0.1491, 0.8045], ["Hf", 0.9475, 0.1451, 0.7579], ["O", 0.0629, 0.2197, 0.9602], ["O", 0.3005, 0.3693, 0.7245], ["O", 0.371, 0.3401, 0.6184], ["O", 0.6147, 0.1323, 0.4514], ["Sr", 0.9752, 0.2431, 0.4919], ["Sr", 0.4791, 0.0391, 0.9165], ["O", 0.8696, 0.9248, 0.889], ["O", 0.9396, 0.8129, 0.557], ["O", 0.7141, 0.3268, 0.5036], ["O", 0.3081, 0.2255, 0.5465], ["Sr", 0.9454, 0.677, 0.7152], ["Sr", 0.7364, 0.7961, 0.926], ["Hf", 0.1875, 0.5101, 0.5158], ["Hf", 0.7834, 0.7518, 0.5469], ["Hf", 0.712, 0.5332, 0.6029], ["O", 0.5997, 0.6858, 0.8033], ["O", 0.7451, 0.6889, 0.4888], ["O", 0.611, 0.4393, 0.9317], ["Hf", 0.0972, 0.8136, 0.5172], ["O", 0.0135, 0.032, 0.6554], ["O", 0.785, 0.9325, 0.4552], ["O", 0.67, 0.8827, 0.5342], ["O", 0.1326, 0.3447, 0.8833], ["O", 0.2875, 0.3959, 0.955], ["Hf", 0.4252, 0.5824, 0.587], ["O", 0.7641, 0.359, 0.6034], ["O", 0.3593, 0.7153, 0.8119], ["O", 0.664, 0.0951, 0.9769], ["O", 0.6523, 0.4501, 0.8048], ["O", 0.8576, 0.2371, 0.717], ["O", 0.8659, 0.9927, 0.7392], ["Hf", 0.1841, 0.6822, 0.8173], ["Hf", 0.1423, 0.135, 0.6695], ["Hf", 0.6869, 0.585, 0.7629], ["O", 0.396, 0.3053, 0.8005], ["O", 0.8777, 0.4491, 0.4644], ["O", 0.8913, 0.8597, 0.9783], ["Hf", 0.7296, 0.5073, 0.5011], ["O", 0.5634, 0.9361, 0.7868], ["Sr", 0.4781, 0.3564, 0.5146], ["O", 0.0189, 0.9022, 0.4742], ["O", 0.8271, 0.6462, 0.889], ["O", 0.0557, 0.6603, 0.7783], ["O", 0.3651, 0.9375, 0.8603], ["Sr", 0.9339, 0.7756, 0.842], ["O", 0.5148, 0.1346, 0.6477], ["O", 0.5688, 0.5411, 0.7233], ["O", 0.8274, 0.5705, 0.5531], ["O", 0.1872, 0.2271, 0.8144], ["O", 0.8, 0.115, 0.52], ["O", 0.9805, 0.0818, 0.8171], ["O", 0.7693, 0.1882, 0.8005], ["Sr", 0.0127, 0.6007, 0.599], ["Sr", 0.9898, 0.5208, 0.9081], ["Sr", 0.7344, 0.2513, 0.9233], ["O", 0.1413, 0.1089, 0.8823], ["Sr", 0.3291, 0.7413, 0.9055], ["O", 0.122, 0.5895, 0.4581], ["Hf", 0.1662, 0.271, 0.5826], ["O", 0.4526, 0.8826, 0.6622], ["O", 0.7065, 0.7301, 0.6005], ["O", 0.2949, 0.0853, 0.6996], ["Hf", 0.7202, 0.9036, 0.7569], ["Sr", 0.301, 0.855, 0.609], ["O", 0.6226, 0.6645, 0.9729], ["O", 0.1398, 0.443, 0.572], ["Sr", 0.0936, 0.445, 0.7555], ["O", 0.3797, 0.381, 0.4507], ["Hf", 0.2081, 0.2196, 0.9271], ["Hf", 0.7313, 0.2204, 0.5654], ["Sr", 0.7998, 0.0774, 0.6741], ["Sr", 0.908, 0.3818, 0.667], ["Sr", 0.5913, 0.9313, 0.5994], ["Hf", 0.6845, 0.0091, 0.4919], ["O", 0.1085, 0.1784, 0.7317], ["O", 0.0994, 0.291, 0.6435], ["O", 0.2912, 0.6301, 0.6201], ["O", 0.1467, 0.8647, 0.824], ["O", 0.1005, 0.6482, 0.5374], ["Sr", 0.3057, 0.0248, 0.5098], ["O", 0.8772, 0.377, 0.8562], ["Sr", 0.9694, 0.0158, 0.5816], ["Sr", 0.5926, 0.7149, 0.6733], ["O", 0.9013, 0.1615, 0.8885]]}, "definitions": "The barrier for holes is the channel's valence edge less the insulator's, and that for electrons is the insulator's conduction edge less the channel's. By our own rule, the glass's valence edge passes over one filled level for every 20 anions, which in oxides usually puts it 0.2 to 0.7 eV under the highest, and with nitrogen can put it further. Its conduction edge passes over up to as many empty levels that are spread over fewer than ten atoms.", "run_times": ["r²SCAN and HSE06 on the channel's crystal in our DFT code (8 atoms): 85 s on 16 vCPUs (Intel Xeon).", "melt, quench and vibrations of the glass with PET-MAD, 6 runs (100 atoms): 870 to 2,480 s each on 4 vCPUs (AMD EPYC, Intel Xeon).", "r²SCAN relaxation of the glass in our DFT code, 6 runs (100 atoms): 321 to 1,198 s each on 16 vCPUs (AMD EPYC, Intel Xeon).", "levels of the glass in our DFT code, once with HSE06 and twice with dielectric-dependent PBE0, 6 runs (100 atoms): 383 to 1,085 s each on 16 vCPUs (AMD EPYC, Intel Xeon).", "melt and quench of the insulator on the channel with PET-MAD, 10 runs (225 atoms): 670 to 1,785 s each on 16 vCPUs (AMD EPYC, Intel Xeon).", "r²SCAN relaxation of the stack in our DFT code, 10 runs (225 atoms): 335 to 938 s each on 16 vCPUs (AMD EPYC, Intel Xeon)."]}